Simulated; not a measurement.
{"formula": "Cs2PoI6", "space_group": "Fm-3m", "property": "electric field gradients and quadrupole couplings", "method": {"name": "r²SCAN+rVV10", "program": "dft", "known_error": "In our tests on 74 crystals, 83 quadrupole couplings of various elements lay typically 10% from the measured ones, and within 25% four times in five, though small ones can be far off."}, "notes": ["The gradients are for atoms at rest. Vzz is the tensor's principal value of largest size. A coupling is the size of eQVzz/h, for the isotope's tabulated quadrupole moment Q (Stone, IAEA, INDC(NDS)-0833, 2021).", "Spin–orbit coupling is left out, which can move the gradients at and beside Po and I. In our tests it moved some heavy elements' by next to nothing, and Bi's in Bi₂Se₃ by over half.", "The remaining notes are on the crystal's structure and ground state.", "Nearly all the compounds of Po from which the hull is built are copies of like elements' compounds, so a missing competing phase is likelier than usual.", "Without spin–orbit coupling, the gap in r²SCAN+rVV10 of a compound of Pb, Bi or Po can be far wider than the real one, as it is in PbTe and Bi₂Te₃.", "With spin–orbit coupling a gap in r²SCAN+rVV10 is usually too narrow, so it needn't be nearer the real one than the gap without."], "structure": {"cell": {"a": 11.786}, "sites": [["Cs", "8c", 0.25, 0.25, 0.25], ["Po", "4a", 0, 0, 0], ["I", "24e", 0.2542, 0, 0]], "relaxed_in": "r²SCAN+rVV10", "starting_structure": "a calculated one from the Materials Cloud three-dimensional crystals database, as copied in the data set Massive Atomic Diversity"}, "values": {"sites": {"Cs": {"Vzz_1e21_V_per_m2": 0.0}, "Po": {"Vzz_1e21_V_per_m2": 0.0}, "I": {"Vzz_1e21_V_per_m2": 54.5, "asymmetry": 0.0, "Vzz_axis": "along ⟨100⟩ (towards a neighbouring Po)", "isotope": "127I", "quadrupole_coupling_size_MHz": 906, "highest_NQR_line_MHz": 272}}}, "ground_state": {"method": "r²SCAN+rVV10", "program": "dft", "energy_above_hull_meV_per_atom": 0, "magnetic_order": "none"}, "notes_on_the_results": {"notes": ["Among the atoms of I, Vzz lies along 3 different directions.", "By Löwdin's projections, I's p orbital along the axis of Vzz holds 1.52 electrons, and the two across it 1.88 each on average. These counts move charge from anions to cations, so they compare only between sites with like neighbours, and to about 0.03 electron. In our tests such counts followed large changes of a gradient, but not always those of about 10%."]}, "run_times": {"this_property": ["r²SCAN+rVV10 single point with electric field gradients (9 atoms, 5×5×5 k-mesh): 14 s on 4 vCPUs (AMD EPYC).", "r²SCAN+rVV10 single point (9 atoms, 5×5×5 k-mesh): 20 s on 4 vCPUs (AMD EPYC).", "Together these used 2.3 vCPU-minutes."]}}